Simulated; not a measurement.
{"formula": "Hf2PtP", "space_group": "P2_1/m", "property": "electric field gradients and quadrupole couplings", "method": {"name": "r²SCAN", "program": "dft", "known_error": "In our tests on 74 crystals, 83 quadrupole couplings of various elements lay typically 10% from the measured ones, and within 25% four times in five, though small ones can be far off."}, "notes": ["The gradients are for atoms at rest. Vzz is the tensor's principal value of largest size. A coupling is the size of eQVzz/h, for the isotope's tabulated quadrupole moment Q (Stone, IAEA, INDC(NDS)-0833, 2021). A site's number counts its element's sites in the structure's order.", "Spin–orbit coupling is left out, which can move the gradients at and beside Hf and Pt. In our tests it moved some heavy elements' by next to nothing, and Bi's in Bi₂Se₃ by over half."], "caution": "Some of these results are doubtful; see the notes after them.", "values": {"sites": {"Hf1": {"Vzz_1e21_V_per_m2": -7.32, "asymmetry": 0.57, "Vzz_axis": "along a", "isotope": "177Hf", "quadrupole_coupling_size_MHz": 597, "highest_NQR_line_MHz": 123}, "Hf2": {"Vzz_1e21_V_per_m2": -6.89, "asymmetry": 0.82, "Vzz_axis": "along b", "isotope": "177Hf", "quadrupole_coupling_size_MHz": 561, "highest_NQR_line_MHz": 112}, "Pt": {"Vzz_1e21_V_per_m2": null}, "P": {"Vzz_1e21_V_per_m2": 2.45, "asymmetry": 0.88}}}, "structure": {"cell": {"a": 5.338, "b": 3.676, "c": 7.698, "beta": 109.57}, "sites": [["Hf", "2e", 0.2177, 0.25, 0.4183], ["Hf", "2e", 0.7222, 0.25, 0.9332], ["Pt", "2e", 0.638, 0.25, 0.2981], ["P", "2e", 0.1169, 0.25, 0.8006]], "relaxed_in": "r²SCAN", "starting_structure": "a calculated one from the Alexandria database"}, "ground_state": {"method": "r²SCAN", "program": "dft", "energy_above_hull_meV_per_atom": 106, "magnetic_order": "none"}, "notes_on_the_results": {"notes": ["In 10²¹ V/m², Vzz comes out as −25.3 (asymmetry 0.93) at Pt. That isn't given as a value, since it's what is left of large parts that cancel, on which our codes have disagreed.", "At P, a coarser mesh of k-points may change the gradient by up to a quarter, or by 0.04 × 10²¹ V/m² where it is small.", "Where the asymmetry is near 1, Vzz's sign and axis say little."]}, "run_times": {"this_property": ["r²SCAN single point with electric field gradients, 2 runs (8 atoms): 30 s (1,344 k-points) and 35 s (2,816 k-points) on 16 vCPUs."]}}